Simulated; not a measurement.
{"formula": "Sr3Cu2IrO9", "space_group": "P-3m1", "property": "magnetic moments under pressure", "method": {"name": "r²SCAN, from cells of slightly less and more volume with the shape and atoms relaxed, at 0 K", "program": "dft", "known_error": "In our tests of r²SCAN on three strongly magnetic metals, the net moment's fall with pressure was within 12% of the measured one in two of them, but three times too small in YFe₂, and in 29 crystals whose d ln m/d ln V was 1 or more, another meta-GGA found no magnetic order in half, and typically differed by a factor of two in the rest."}, "notes": ["The values leave out spin–orbit coupling.", "The remaining notes are on the crystal's structure and ground state.", "Without a U, r²SCAN can turn an insulating oxide or halide with moments into a metal.", "The magnetic orders were compared without spin–orbit coupling, which is strong on Ir, and can change which is lowest.", "r²SCAN can give a metal moments that are too large, or that the real one lacks, and can choose the wrong order."], "caution": "The crystal's structure or ground state is in some doubt; see the notes after the results.", "values": {"log_moment_slope_with_log_volume": -0.48, "hydrostatic_bulk_modulus_GPa": 151}, "structure": {"cell": {"a": 5.489, "c": 6.781}, "sites": [["Sr", "1a", 0, 0, 0], ["Sr", "2d", "1/3", "2/3", 0.3208], ["Cu", "2d", "1/3", "2/3", 0.8437], ["Ir", "1b", 0, 0, 0.5], ["O", "3e", 0.5, 0, 0], ["O", "6i", 0.165, 0.835, 0.6628]], "relaxed_in": "r²SCAN", "starting_structure": "a calculated one from the Alexandria database"}, "ground_state": {"method": "r²SCAN", "program": "dft", "energy_above_hull_meV_per_atom": 52, "magnetic_order": "antiferromagnetic", "kind_of_order_is_decided_in_this_method": false}, "notes_on_the_results": {"notes": ["With 2% less and more volume (steps of 0.02 in ln V), and the shape and atoms relaxed, in the same magnetic order, the pressure changes by +3.18 and −2.86 GPa, which is a bulk modulus of 151 GPa. Each 1% of volume changes a by 0.33% and c by 0.34%.", "The integral of the spin density's size, which is 0.33 μB per atom, changes by +0.73% when squeezed and by −1.20% when stretched, so d ln m/d ln V is −0.48.", "The remaining notes are on the crystal's structure and ground state.", "The magnetic order is undecided, since the lowest states are too close to rank with confidence."]}, "run_times": {"this_property": ["r²SCAN relaxation in a fixed cell, 5 runs (30 atoms, 243 k-points, spin-polarised): from 21 s (2 steps) to 73 s (4 steps) on 16 vCPUs, summing to 4.1 min."]}}